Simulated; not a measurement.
{"formula": "MgMoTeO6", "space_group": "P2_12_12", "property": "point defect", "of": {"defect": "Tm on Te's site"}, "method": {"name": "HSE06 supercell at one k-point, with the atoms held where r²SCAN+rVV10 left them after a search in PBEsol, and corrected for its size, with the 4f electrons of Tm held in the core, as many as Tm³⁺ has", "program": "VASP 6.6.1, with our DFT code for the band gap and the permittivities, and pydefect 0.10.1 for the correction", "known_error": "This sort of defect wasn't checked systematically, but donors' levels deeper than 0.1 eV were 0.3 eV from measured ones on average, and anion vacancies' 0.5 eV; any level at which the 4f shell of Tm gains or loses an electron is missing, and so is any charge that needs one; it binds localised holes less deeply than our study in r²SCAN, by up to 2 eV in the widest gaps."}, "notes": ["Charges from +1 to −1 were calculated, in a supercell of 72 atoms whose images lie 10.3 Å apart. There, at one mean-value k-point, away from Γ, VASP relaxed eight defect structures with PBEsol, and then, with r²SCAN+rVV10, the best at each charge that the defect held. A relaxation stops, often at its first step in the second functional, once it is predicted to gain under 4 meV more in the first or 8 meV in the second, and that gain is counted. One that runs out of steps may have up to 50 meV left. The size correction (after Kumagai and Oba) uses a static permittivity of 6 to 21 by axis.", "The 4f electrons of Tm are held in the core, so any band edge, level or trapping that they would bring is left out.", "This Tm has no valence electron left to give once the defect's charge is −1, so at +1 the further holes are on the host's atoms. Only the nearest neighbours are listed, so longer bonds may be left out.", "In such a compound of Mo, HSE06's gap may be too wide as well as too narrow, and the levels' depths err with it.", "The remaining notes are on the crystal's structure and ground state.", "In a wide-gap oxide of Ti, V, Nb, Ta, Mo or W, the gap in r²SCAN+rVV10 is typically 0 to 15% below the measured edge of absorption, by our tests."], "caution": "Some of these results are doubtful; see the notes after them.", "structure": {"cell": {"a": 5.02, "b": 5.255, "c": 8.816}, "sites": [["Mg", "2a", 0, 0, 0.0317], ["Mo", "2b", 0, 0.5, 0.6889], ["Te", "2b", 0, 0.5, 0.2465], ["O", "4c", 0.1492, 0.2831, 0.5721], ["O", "4c", 0.2233, 0.671, 0.1065], ["O", "4c", 0.2346, 0.1733, 0.2068]], "relaxed_in": "r²SCAN+rVV10", "starting_structure": "a measured one from the Crystallography Open Database"}, "values": {"host_band_gap_eV": 4.19, "stable_charges": [1, -1], "transition_levels": [{"charges": "+1/-1", "above_valence_band_eV": 1.37, "below_conduction_band_eV": 2.82}]}, "ground_state": {"method": "r²SCAN+rVV10", "program": "our DFT code", "energy_above_hull_meV_per_atom": 11, "magnetic_order": "none"}, "notes_on_the_results": {"notes": ["VASP then ran HSE06 on three of the defect's structures and on the perfect cell, with the atoms held. Those are the states that were stable in r²SCAN or might become so, and the hybrid hasn't tested any other charge. The valence-band top is the perfect cell's highest level, moved by r²SCAN's step from its k-point to the true top, and the gap of 4.2 eV is HSE06's by our DFT code. These values leave out spin–orbit coupling, which narrows the ground state's gap by 0.03 eV.", "As the Fermi level rises through the gap, the defect's charge goes from +1 to −1. (+1/−1) lies 1.37 eV above the valence-band top and 2.82 eV below the conduction-band bottom. It takes more than one electron at once (negative U), and there the charge 0 lies 0.20 eV higher.", "Counting from the valence-band top, the study from r²SCAN+rVV10's energies, in the same gap, has (+1/0) unsettled at 1.02 eV; (0/−1) at 1.64 eV. That study's energy at a charge of 0 isn't plain r²SCAN's, whose self-interaction tends to spread a carrier. The trapped hole's energy is taken from its orbital, as calculated in the same structure without that carrier.", "At a charge of −1, it has 6 O at 2.20 to 2.39 Å, where Te had 4 O at 1.89 to 2.11 Å, and lies 0.4 Å off the site. At a charge of +1, it has 8 O at 2.23 to 2.59 Å, where Te had 4 O at 1.89 to 2.11 Å, and lies 0.5 Å off the site, and 4 O atoms have moved 0.7 to 0.9 Å off their sites.", "At a charge of +1, HSE06 leaves a force of 0.8 eV/Å, net of any in the perfect cell, on an atom, so that state might gain up to some tenths of an eV by relaxing. With self-interaction taken out, the study in r²SCAN traps a hole 1.64 eV from the valence-band top, at a charge of 0. Methods can differ by half an eV or more on such a carrier, even on one structure."]}, "run_times": {"this_property": ["Our DFT code, r²SCAN single point, 2 runs (18 atoms): 19 s (48 k-points) and 27 s (150 k-points) on 4 vCPUs (AMD EPYC).", "Our DFT code, r²SCAN single point with band energies (18 atoms, 48 k-points, bands at 72 k-points): 12 s on 16 vCPUs (AMD EPYC).", "Our DFT code, r²SCAN single point with band energies, 3 runs (18 atoms): from 19 s (48 k-points, bands at 27 k-points) to 22 s (72 k-points, bands at 4 k-points) on 4 vCPUs (AMD EPYC), summing to 63 s.", "Our DFT code, HSE06 single point with band energies (18 atoms, 24 k-points, bands at 6 k-points): 81 s on 16 vCPUs (AMD EPYC).", "Our DFT code, r²SCAN DFPT Γ-point phonons, permittivity and Born charges with their ground state (18 atoms, 48 k-points, further k-points of its own for the field's response): 58 s on 16 vCPUs (AMD EPYC).", "pydefect, finite-size charge corrections, 17 runs: 2 to 4 s each on 4 vCPUs, summing to 40 s.", "Its runs, timed or not, include those on the perfect crystal, and the semilocal search for the defect's structures."]}}